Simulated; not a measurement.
{"formula": "AgCoO2", "space_group": "P6_3/mmc", "property": "point defect", "of": {"defect": "O vacancy"}, "method": {"name": "HSE06 supercell at one k-point, with the atoms held where r²SCAN left them after a search in PBEsol, and corrected for its size", "program": "VASP 6.6.1, with our DFT code for the band gap and the permittivities, and pydefect 0.10.1 for the correction", "known_error": "Seven anion vacancies' levels were 0.5 eV from measured ones on average."}, "notes": ["Charges from +2 to 0 were calculated, in a supercell of 96 atoms whose images lie 9.9 Å apart. There, at one mean-value k-point, away from Γ, VASP relaxed five defect structures with PBEsol, and then, with r²SCAN, the best at each charge that the defect held. A relaxation stops, often at its first step in the second functional, once it is predicted to gain under 4 meV more in the first or 8 meV in the second, and that gain is counted. One that runs out of steps may have up to 50 meV left. The size correction (after Kumagai and Oba) uses a static permittivity of 11.3 to 13.0 by axis.", "VASP then ran HSE06 on one of the defect's structures and on the perfect cell, with the atoms held. Those are the states that were stable in r²SCAN or might become so, and the hybrid hasn't tested any other charge. The valence-band top is the perfect cell's highest level, moved by r²SCAN's step from its k-point to the true top, and the gap of 2.8 eV is HSE06's by our DFT code.", "The host's Co may turn high-spin beside a defect, which wasn't sought, so lower states may have been missed.", "HSE06 may make the gap of a non-magnetic compound of Co far too wide, as it does pyrite's by over 1 eV, so levels may lie nearer one edge or both than is given.", "The remaining notes are on the crystal's structure and ground state.", "r²SCAN puts Cu's and Ag's filled d levels too high, so such a compound's gap is typically 0.8 to 1.5 eV too narrow, and can close."], "caution": "Some of these results are doubtful; see the notes after them.", "values": {"host_band_gap_eV": 2.76, "stable_charges": [0], "further_charges_may_be_stable": true, "transition_levels": []}, "structure": {"cell": {"a": 2.859, "c": 12.282}, "sites": [["Ag", "2c", "1/3", "2/3", 0.25], ["Co", "2a", 0, 0, 0], ["O", "4f", "1/3", "2/3", 0.0778]], "relaxed_in": "r²SCAN", "starting_structure": "a calculated one from the Materials Project"}, "ground_state": {"method": "r²SCAN", "program": "our DFT code", "energy_above_hull_meV_per_atom": 0, "magnetic_order": "none"}, "notes_on_the_results": {"notes": ["The defect is neutral at every Fermi level, with no level found in the gap. No positive state was found to be stable in the gap. No negative state was found to be stable in the gap.", "Counting from the valence-band top, the study from r²SCAN's energies, in the same gap, has no level in the gap.", "At a charge of 0, its 3 nearest Co (at first 1.91 Å away) move about 0.05 Å inwards, and its nearest Ag (at first 2.12 Å away) moves about 0.7 Å inwards.", "No run was made at a negative charge, since the search stops where PBEsol shows no level of the defect's own for more electrons, so such a state isn't ruled out."]}, "run_times": {"this_property": ["Our DFT code, r²SCAN single point (8 atoms, 128 k-points): 3 s on 4 vCPUs (AMD EPYC 9R45).", "Our DFT code, HSE06 single point with band energies (8 atoms, 300 k-points, bands at 4 k-points): 50 s on 16 vCPUs (Intel Xeon).", "Our DFT code, r²SCAN single point with band energies (8 atoms, 300 k-points, bands at 4 k-points): 6 s on 4 vCPUs (Intel Xeon).", "Our DFT code, r²SCAN DFPT Γ-point phonons, permittivity and Born charges with their ground state (8 atoms, 363 k-points, further k-points of its own for the field's response): 21 s on 16 vCPUs (AMD EPYC).", "pydefect, finite-size charge corrections, 3 runs: 2 to 3 s each on 4 vCPUs (AMD EPYC), summing to 7 s.", "Its runs, timed or not, include those on the perfect crystal, and the semilocal search for the defect's structures."]}}